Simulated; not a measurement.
{"formula": "Na3Fe2S4", "space_group": "Pnma", "property": "Bader charges", "method": {"name": "r²SCAN, with Bader's analysis of the density", "program": "our DFT code", "known_error": "In our tests on over 100 crystals, our DFT code's and VASP's mean charges of an element differed by 0.01 e in the median, and by about 0.3 e at most, in perchlorates, where our DFT code's match a calculation with all the electrons."}, "notes": ["Sites are numbered by element in the order of the structure's list, and are given only where an element's atoms differ by 0.05 e or more.", "A Bader charge is not an oxidation state: in a salt it's usually smaller, and in an alloy it also counts how the atoms share the space.", "Our own script averages the atoms' charges, and gives any maximum of the density on a bond between two like atoms of a non-metal or metalloid to those atoms.", "The remaining notes are on the crystal's structure and ground state.", "A real form can lie above another if it is made at high pressure or temperature. DFT can also misrank two forms, as r²SCAN puts rutile above anatase, and hcp Co above bcc.", "r²SCAN can choose the wrong magnetic order, or give one to a crystal that really has none."], "caution": "The crystal's structure or ground state is in some doubt; see the notes after the results.", "structure": {"cell": {"a": 6.623, "b": 10.546, "c": 10.68}, "sites": [["Na", "4c", 0.0793, 0.25, 0.2343], ["Na", "8d", 0.0334, 0.086, 0.853], ["Fe", "8d", 0.0442, 0.1202, 0.5306], ["S", "4c", 0.2985, 0.25, 0.463], ["S", "4c", 0.3677, 0.25, 0.8398], ["S", "8d", 0.1671, 0.555, 0.6306]], "relaxed_in": "r²SCAN", "starting_structure": "a measured one from the Crystallography Open Database"}, "values": {"mean_charges_e": {"Na": 0.87, "Fe": 1.07, "S": -1.19}, "charges_of_unlike_sites_e": {"S1": -1.18, "S2": -1.14, "S3": -1.21}, "mean_basin_volumes_Å3": {"Na": 9.8, "Fe": 12.0, "S": 33.3}}, "ground_state": {"method": "r²SCAN", "program": "our DFT code", "energy_above_hull_meV_per_atom": 8, "magnetic_order": "antiferromagnetic"}, "notes_on_the_results": {"notes": ["The remaining notes are on the crystal's structure and ground state.", "The crystal lies 8 meV per atom above another structure of this formula, one from our own calculations in space group C2/c.", "Without a U, the gap in r²SCAN of a compound with moments on an open d shell can be several times too narrow."]}, "run_times": {"this_property": ["Our DFT code, r²SCAN single point with Bader charges (36 atoms, 54 k-points, spin-polarised): 74 s on 16 vCPUs (AMD EPYC)."]}}